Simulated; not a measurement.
{"formula": "CrZrO4", "space_group": "P2/c", "property": "refractive index and optical absorption", "method": {"name": "r²SCAN+U by independent particles, moved to HSE06's gap, without excitons, local fields, phonons or spin–orbit coupling", "program": "dft", "known_error": "We have no test on magnets, and in our tests on 54 other crystals with direct gaps over 1.2 eV, it missed the refractive index measured below the gap by 3% on average."}, "notes": ["The onsets share the error of HSE06's gap. In our tests on 44 magnetic insulators of 3d metals, HSE06 missed the measured gap, mostly an edge of absorption, by 0.7 eV on average, and was usually too wide.", "The remaining notes are on the crystal's structure and ground state.", "r²SCAN+U can choose the wrong magnetic order, or give one to a crystal that really has none."], "caution": "Some of these results are doubtful; see the notes after them.", "values": {"refractive_index_at_long_wavelengths": 2.38, "electronic_permittivity": 5.68, "refractive_index_at_589_nm": 2.55, "refractive_index_at_589_nm_by_polarisation": {"along b": 2.41, "nearly perpendicular to the ab plane": 2.51, "at 5° from a": 2.72}, "birefringence_at_long_wavelengths": 0.159, "birefringence_at_589_nm": 0.311, "abbe_number": null, "onset_of_direct_absorption_at_1_per_μm_eV": 2.32, "onset_above_band_gap_eV": 0.01, "onset_of_direct_absorption_at_10_per_μm_eV": 3.0, "direct_absorption_at_589_nm_per_μm": 0, "efficiency_of_an_ideal_solar_cell_0.5_μm_thick_by_direct_absorption_percent": 15.8}, "structure": {"cell": {"a": 4.8, "b": 5.145, "c": 5.019, "beta": 97.66}, "sites": [["Cr", "2e", 0, 0.1835, 0.25], ["Zr", "2f", 0.5, 0.7279, 0.25], ["O", "4g", 0.2431, 0.0571, 0.0174], ["O", "4g", 0.2556, 0.4227, 0.4031]], "relaxed_in": "r²SCAN+U (U = 1 eV on Cr)", "starting_structure": "a calculated one from the Alexandria database"}, "ground_state": {"method": "r²SCAN+U", "program": "dft", "energy_above_hull_meV_per_atom": 68, "magnetic_order": "antiferromagnetic"}, "notes_on_the_results": {"notes": ["Every transition is moved up by 1.58 eV, which makes the least direct gap 2.32 eV, as in HSE06. That is also its band gap, to within 0.02 eV.", "The transition across r²SCAN+U's least direct gap is weak: its Kane energy 2|p|²/m is 0.06 eV, as a mean over polarisations. The first transition at that point whose mean Kane energy is 1 eV or more lies 3.00 eV higher.", "Some polarisation reaches 1 per μm at 2.32 eV, and at 2.98 eV all of them do, a spread of 0.66 eV. The first polarisation lies at 31° from a and the last at 24° from c, 28° apart.", "Up to 9 eV, the mean ε₂, smoothed by 0.1 eV, has peaks of 0.84 at 2.4 eV, 2.0 at 3.1 eV and 7.4 at 6.7 eV.", "The mean index rises by 0.0465 from 656 to 486 nm, for an Abbe number of 33.4, which doesn't count, since the crystal absorbs at or near those wavelengths.", "Sunlight (AM1.5G) offers 8.8 mA/cm² above the band gap of 2.31 eV, of which a film 500 nm thick on a mirror, with no reflection at its front, absorbs 8.6. With only the radiative loss of a perfect absorber with that gap, a film's efficiency would be 15.8%. That is as uncertain as the absorption near the edge.", "The shift exceeds the gap that it corrects, so the strength of the absorption near the edge is uncertain. Where that absorption is strong, the index is uncertain too, even at long wavelengths. In a magnet one shift for all transitions is crude, and those within an ion's own shell, which colour many such crystals, are missing.", "The remaining notes are on the crystal's structure and ground state.", "In our tests on oxides of tetravalent or pentavalent Cr, so narrow a gap in r²SCAN with a U was typically a quarter of HSE06's. So it may be several times too narrow, though the only one that we could set against measurement was too wide."]}, "run_times": {"this_property": ["HSE06 single point with band energies (24 atoms, 30 k-points, bands at 6 k-points, spin-polarised): 28 s on 16 vCPUs (AMD EPYC).", "r²SCAN+U single point with independent-particle optics (24 atoms, 168 k-points, 84-point k-mesh for the optics, 200 bands, k·p interpolation between the k-points, spin-polarised): 47 s on 16 vCPUs (AMD EPYC).", "r²SCAN+U single point with independent-particle optics (24 atoms, 168 k-points, 1 k-point for the optics, 70 empty bands, spin-polarised): 62 s on 16 vCPUs (Intel Xeon).", "Together these used 37 vCPU-minutes."]}}